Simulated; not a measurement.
{"formula": "Y3AuAl2", "space_group": "P4/mmm", "property": "Bader charges", "method": {"name": "r²SCAN, with Bader's analysis of the density", "program": "our DFT code", "known_error": "In our tests on over 100 crystals, our DFT code's and VASP's mean charges of an element differed by 0.01 e in the median, and by about 0.3 e at most, in perchlorates, where our DFT code's match a calculation with all the electrons."}, "notes": ["Sites are numbered by element in the order of the structure's list, and are given only where an element's atoms differ by 0.05 e or more.", "A Bader charge is not an oxidation state: in a salt it's usually smaller, and in an alloy it also counts how the atoms share the space.", "Our own script averages the atoms' charges, and gives any maximum of the density on a bond between two like atoms of a non-metal or metalloid to those atoms.", "Electrons between the atoms, as in an electride, count as an atom's unless the density has a maximum there.", "The values leave out spin–orbit coupling."], "values": {"mean_charges_e": {"Y": 1.49, "Au": -1.71, "Al": -1.38}, "charges_of_unlike_sites_e": {"Y1": 1.37, "Y2": 1.55}, "mean_basin_volumes_Å3": {"Y": 17.0, "Au": 30.0, "Al": 29.9}}, "structure": {"cell": {"a": 3.526, "c": 11.338}, "sites": [["Y", "1a", 0, 0, 0], ["Y", "2g", 0, 0, 0.3392], ["Au", "1d", 0.5, 0.5, 0.5], ["Al", "2h", 0.5, 0.5, 0.17]], "relaxed_in": "r²SCAN", "starting_structure": "a calculated one from the Alexandria database"}, "ground_state": {"method": "r²SCAN", "program": "our DFT code", "energy_above_hull_meV_per_atom": 63, "magnetic_order": "none"}, "run_times": {"this_property": ["Our DFT code, r²SCAN single point with Bader charges (6 atoms, 588 k-points): 13 s on 4 vCPUs (AMD EPYC)."]}}